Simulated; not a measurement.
{"formula": "MnCrSnO6", "space_group": "P4_2nm", "property": "refractive index and optical absorption", "method": {"name": "r²SCAN+U by independent particles, moved to HSE06's gap, without excitons, local fields, phonons or spin–orbit coupling", "program": "dft", "known_error": "We have no test on magnets, and in our tests on 54 other crystals with direct gaps over 1.2 eV, it missed the refractive index measured below the gap by 3% on average."}, "notes": ["The onsets share the error of HSE06's gap. In our tests on 44 magnetic insulators of 3d metals, HSE06 missed the measured gap, mostly an edge of absorption, by 0.7 eV on average, and was usually too wide.", "The remaining notes are on the crystal's structure and ground state.", "In our tests on oxides, the gap in r²SCAN with a U missed measured ones by 0.5 eV on average, and was about as often too wide as too narrow.", "r²SCAN+U can choose the wrong magnetic order, or give one to a crystal that really has none."], "caution": "Some of these results are doubtful; see the notes after them.", "structure": {"cell": {"a": 4.521, "c": 9.03}, "sites": [["Mn", "2a", 0, 0, 0], ["Cr", "2a", 0, 0, 0.3326], ["Sn", "2a", 0, 0, 0.6639], ["O", "4c", 0.1832, 0.1832, 0.1637], ["O", "4c", 0.2037, 0.2037, 0.49], ["O", "4c", 0.2033, 0.2033, 0.8399]], "relaxed_in": "r²SCAN+U (U = 1.7 eV on Mn and 1 eV on Cr)", "starting_structure": "a calculated one from the Alexandria database"}, "values": {"refractive_index_at_long_wavelengths": 2.52, "electronic_permittivity": 6.34, "refractive_index_at_589_nm": 2.82, "birefringence_at_long_wavelengths": 0.039, "birefringence_at_589_nm": 0.001, "abbe_number": null, "onset_of_direct_absorption_at_1_per_μm_eV": 2.31, "onset_above_band_gap_eV": 0.1, "onset_of_direct_absorption_at_10_per_μm_eV": 2.36, "direct_absorption_at_589_nm_per_μm": 0, "efficiency_of_an_ideal_solar_cell_0.5_μm_thick_by_direct_absorption_percent": 15.3}, "ground_state": {"method": "r²SCAN+U", "program": "dft", "energy_above_hull_meV_per_atom": 67, "magnetic_order": "antiferromagnetic"}, "notes_on_the_results": {"notes": ["Every transition is moved up by 1.33 eV, which makes the least direct gap 2.30 eV, as in HSE06. The band gap in HSE06 is 2.21 eV, and without phonons nothing is absorbed between the two.", "The transition across r²SCAN+U's least direct gap is forbidden or nearly so: its Kane energy 2|p|²/m is under 0.01 eV. The first transition at that point whose mean Kane energy is 1 eV or more lies 1.45 eV higher. But absorption is strong just above that gap, so the transition across the least direct gap doesn't describe the edge.", "The polarisations' onsets lie close together: their spread, from where one reaches 1 per μm to where all do, is 0.01 eV.", "Up to 9 eV, the mean ε₂, smoothed by 0.1 eV, has peaks of 1.9 at 2.4 eV, 6.0 at 3.1 eV, 6.7 at 5.0 eV and 7.9 at 6.2 eV.", "The mean index rises by 0.0669 from 656 to 486 nm, for an Abbe number of 27.3, which doesn't count, since the crystal absorbs at or near those wavelengths.", "Sunlight (AM1.5G) offers 10.5 mA/cm² above the band gap of 2.21 eV, of which a film 500 nm thick on a mirror, with no reflection at its front, absorbs 8.7 by direct transitions. With only the radiative loss of a perfect absorber with that gap, a film's efficiency would be 15.3%. That is as uncertain as the absorption near the edge.", "The shift exceeds the gap that it corrects, so the strength of the absorption near the edge is uncertain. Where that absorption is strong, the index is uncertain too, even at long wavelengths. In a magnet one shift for all transitions is crude, and those within an ion's own shell, which colour many such crystals, are missing."]}, "run_times": {"this_property": ["HSE06 single point with band energies (36 atoms, 32 k-points, bands at 4 k-points, spin-polarised): 1.9 min on 32 vCPUs (AMD EPYC).", "r²SCAN+U single point with independent-particle optics, 2 runs (36 atoms, 128 k-points, spin-polarised): 60 s (1 k-point for the optics, 84 empty bands) and 28 min (129 empty bands, k·p interpolation between the k-points) on 16 vCPUs (AMD EPYC).", "Together these used 8.8 vCPU-hours."]}}